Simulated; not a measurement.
{"formula": "FeGaRuO6", "space_group": "P-31c", "property": "relaxed structure and formation energy", "method": {"name": "r²SCAN+U (U = 2.5 eV on Fe)", "program": "dft", "known_error": "On oxides and halides with a U in our tests, it missed measured formation enthalpies by 0.03 eV per atom and volumes by 1% on average. Its competing phases and elements may have used any of our builds. Put on one zero, their energies agreed within 0.13 meV per atom in nine of ten, but about one magnetic run in fifty ended in another state."}, "notes": ["A learned potential took the relaxation's first steps, and DFT finished it. No distortion of lower symmetry was looked for, except any that an order of spins or orbitals brings, so the crystal may be unstable against one.", "The hull is built from a list of measured and predicted phases of these elements, in the same method. Most of those were relaxed by a learned potential and then loosely by DFT, which in a few left the potential's cell as it was.", "The energies of the metals with a U, and of O₂, F₂ and Cl₂, each have a shift that is fitted to measured formation enthalpies.", "The states at the Fermi level are averaged over about 0.1 eV.", "Our list of phases has no other structure of this formula, so none was compared.", "The calculation leaves out spin–orbit coupling, which is strong on Ru, and can change or remove the moments, and with them the order and any gap.", "r²SCAN+U can choose the wrong magnetic order, or give one to a crystal that really has none."], "caution": "Some of these results are doubtful; see the notes after them.", "values": {"formation_energy_eV_per_atom": -1.43, "energy_above_hull_meV_per_atom": 100, "band_gap_eV": 0.0, "states_at_fermi_level_per_eV_per_atom": 0.25, "unenhanced_sommerfeld_coefficient_mJ_per_K2_per_mol_of_atoms": 0.58, "density_g_per_cm3": 5.82, "volume_Å3_per_atom": 10.23, "magnetic_order": "ferrimagnetic", "kind_of_order_is_decided_in_this_method": true, "net_moment_μB_per_formula_unit": 3.0, "dimensions_of_bonding": 3, "is_polar": false, "nearest_neighbours_Å": {"Ru–O": 1.91, "Ga–O": 1.96, "Fe–O": 2.04}, "neighbours": {"Fe": "6 O at 2.04 Å [FeO₆ octahedron, angles 87 to 93°]", "Ga": "6 O at 1.96 Å [GaO₆ octahedron, angles 83 to 94°]", "Ru": "6 O at 1.91 Å [RuO₆ octahedron, angles 86 to 93°]", "O": "1 Ru at 1.91 Å, 1 Ga at 1.96 Å and 1 Fe at 2.04 Å"}, "shortest_distances_of_other_pairs_Å": {"Ga–Ru": 2.86, "Fe–Ga": 3.59, "Fe–Ru": 3.59}, "lowest_mixture_of_other_formulas": [{"formula": "FeRuO4", "space_group": "P2_1/c", "share_of_atoms": 0.667, "formation_energy_eV_per_atom": -1.389, "structure_is_from": "Alexandria"}, {"formula": "Ga2O3", "space_group": "C2/m", "share_of_atoms": 0.278, "formation_energy_eV_per_atom": -2.176, "structure_is_from": "the Materials Project"}, {"formula": "O2", "share_of_atoms": 0.056}], "energy_above_that_mixture_meV_per_atom": 100}, "structure": {"cell": {"a": 4.961, "c": 8.637}, "sites": [["Fe", "2b", 0, 0, 0], ["Ga", "2c", "1/3", "2/3", 0.25], ["Ru", "2d", "2/3", "1/3", 0.25], ["O", "12i", 0.0078, 0.3479, 0.6286]], "relaxed_in": "r²SCAN+U (U = 2.5 eV on Fe)", "before_relaxation": {"source": "a calculated one from the Alexandria database", "space_group": "P-31c", "cell": {"a": 5.027, "c": 8.752}, "sites": [["Fe", "2b", 0, 0, 0], ["Ga", "2c", "1/3", "2/3", 0.25], ["Ru", "2d", "2/3", "1/3", 0.25], ["O", "12i", 0.0077, 0.3471, 0.6284]]}}, "notes_on_the_results": {"notes": ["Through its 6 O, Fe shares corners with 6 Ga and 6 Ru. Through its 6 O, Ga shares edges with 3 Ru, and corners with 6 Fe. Through its 6 O, Ru shares edges with 3 Ga, and corners with 6 Fe.", "The formation energy is relative to Fe's fitted energy, α-Ga, hcp Ru and O₂'s fitted energy.", "The Ru ions lie on a symmetry axis and, by a rough count from the net moment, may have their d level partly filled. Uniform strains that split it led to no clearly lower state, but no run started from a Jahn–Teller distortion that alternates from ion to ion. So r²SCAN+U could have missed a gap that needs such a distortion, or an order of the orbitals or charges.", "Occupations of the d shells' natural orbitals, out of 1 for each spin, with U = 2.5 eV on Fe: Fe, majority 0.99 × 3, 0.98 × 2 and minority 0.25 × 2, 0.12, 0.08 × 2.", "The electrons with a U may settle in several states, and this is the lowest that a search found in this cell.", "It has no gap, as the valence and conduction bands overlap, by at least 0.51 eV.", "The crystal comes out as a metal with its U, which suits insulators: a U favours moments, and an order of charges or orbitals that would open a gap can be missed."]}, "run_times": {"relaxation_and_ground_state": ["The learned potential PET-OMat, first guess at the structure, which DFT may not use (18 atoms): 9 s on 4 vCPUs (AMD EPYC).", "r²SCAN+U single point, 8 runs (18 atoms): from 9 s (48 k-points, spin-polarised, light settings) to 19 s (144 k-points, spin-polarised, light settings) on 4 vCPUs (AMD EPYC), summing to 1.8 min.", "r²SCAN+U single point, 17 runs (spin-polarised): from 7 s (18 atoms, 144 k-points, light settings) to 35 s (36 atoms, 96 k-points, light settings) on 16 vCPUs (AMD EPYC), summing to 4.9 min.", "r²SCAN+U search for the lowest filling of the orbitals, 2 runs (18 atoms, 18 k-points, spin-polarised, light settings): 11 to 45 s each on 4 vCPUs (AMD EPYC).", "r²SCAN+U relaxation, 3 runs (spin-polarised): from 15 s (18 atoms, 320 k-points, 4 steps) to 73 s (36 atoms, 108 k-points, 7 steps) on 16 vCPUs (AMD EPYC), summing to 1.8 min.", "r²SCAN+U single point (18 atoms, 75 k-points, spin-polarised): 37 s on 4 vCPUs (AMD EPYC).", "r²SCAN+U single point with band energies, 5 runs (18 atoms, 600 k-points, spin-polarised): from 20 s (bands at 52 k-points) to 46 s (bands at 474 k-points) on 16 vCPUs, summing to 2.7 min.", "Together these used 2.7 vCPU-hours."]}}